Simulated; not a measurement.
{"material": "amorphous Ti₀.₇Nb₀.₃O₂.₁₅ on GaN", "family": "amorphous insulators on GaN and silicon carbide", "design": {"channel": "GaN", "host": "Ti", "guest": "Nb", "share": 0.3, "nitrogen": 0}, "what": "one cell of amorphous Ti₀.₇Nb₀.₃O₂.₁₅", "formula": "Nb10Ti23O71", "method": "Quenched from the melt with the learned potential PET-MAD, which also gave the vibrations, and relaxed with its cell in r²SCAN (our DFT code). The gap with vibrations is from one snapshot, so its difference from the gap at rest is noisy. A gap is at Γ. It passes over one filled level for every 20 anions, and up to as many empty ones that are spread over fewer than ten atoms. The optical permittivity is from r²SCAN in VASP.", "check_against_measurements": {"summary": "Barriers for holes were compared with 18 photoemission values from three groups, mostly of simple oxides on GaN. A change of insulator within one group's values was 0.63 eV off, against 1.03 eV for predicting no change, but among the metal oxides alone it was hardly better than predicting no change. Barriers for electrons failed the same check (1.6 eV off, no better than no change), and oxynitrides, the interface's own dipole and the other properties are unchecked.", "properties": {"barrier for holes": {"bar": "missed, with an error in a change of 0.63 eV, where 0.5 was allowed and predicting no change gives 1.03", "least_change_taken_as_resolved": "0.65 eV"}}, "failed": {"barrier for electrons": "an error in a change of 1.63 eV, against a bar of 0.50 and 1.60 for predicting no change"}}, "known_limit": "Against 12 measured cases on GaN and SiC, ten of this method's conduction edges were within about 0.8 eV, as often high as low. MgO's was about 3 eV too low, and that of an oxide of Al and Ti 1.5 eV too high. So a change in the barrier for electrons between insulators was no better than predicting none.", "caveats": ["By our own rule, a cell is partly crystallised if its cations' strongest Bragg peak is over half a perfect crystal's. Glassy ones have 0.15 to 0.4 of it, and some lie between.", "The hybrid's gaps of these glasses can miss those of real films by about 2 eV either way. Silica's is 9.9 eV against a measured 8.9 (Afanas'ev and Stesmans, 2000), and MgO's barriers on GaN are 2.3 eV for holes and 0.1 for electrons, against a measured 1.2 and 2.8 (Supardan and colleagues, 2019)."], "quench_ps": 14.4, "partly_crystallised": false, "density_g_cm3": 3.339, "optical_permittivity_zz": 4.16, "gap_ev": {"r2scan": 3.467, "hse06": 4.623, "dielectric_dependent_pbe0": 5.298, "dielectric_dependent_pbe0_with_vibrations": 5.13}, "cations": {"Nb": {"anions_around": 5.2, "median_bond_angstrom": 1.9}, "Ti": {"anions_around": 4.913, "median_bond_angstrom": 1.892}}, "largest_force_left_ev_angstrom": 0.038, "structure_from_learned_potential": {"lattice_angstrom": [[11.625, 0.0, 0.0], [0.0, 11.625, 0.0], [0.0, 0.0, 11.625]], "sites_fractional": [["Nb", 0.3942, 0.0589, 0.4233], ["Nb", 0.0689, 0.4327, 0.5097], ["O", 0.5193, 0.0938, 0.5065], ["O", 0.9246, 0.6928, 0.2849], ["O", 0.1788, 0.8299, 0.118], ["O", 0.4581, 0.4579, 0.8792], ["O", 0.8451, 0.3597, 0.0255], ["Ti", 0.4578, 0.787, 0.4196], ["O", 0.3561, 0.9037, 0.4532], ["O", 0.0285, 0.4175, 0.6651], ["Nb", 0.4989, 0.8628, 0.9129], ["O", 0.5725, 0.2791, 0.6207], ["O", 0.7551, 0.2118, 0.4912], ["Ti", 0.7245, 0.8059, 0.5189], ["Nb", 0.3199, 0.1081, 0.0134], ["Ti", 0.8032, 0.0696, 0.4452], ["O", 0.9152, 0.0398, 0.5483], ["O", 0.1722, 0.5635, 0.2899], ["O", 0.0066, 0.5182, 0.1114], ["O", 0.2554, 0.0921, 0.8686], ["O", 0.3437, 0.0924, 0.6405], ["Nb", 0.1021, 0.9477, 0.209], ["Ti", 0.0355, 0.6572, 0.8203], ["O", 0.0979, 0.0928, 0.2994], ["Ti", 0.1388, 0.2301, 0.3502], ["O", 0.9678, 0.9441, 0.1378], ["O", 0.3135, 0.8708, 0.9005], ["Ti", 0.5115, 0.1358, 0.6803], ["O", 0.467, 0.2301, 0.7947], ["O", 0.5049, 0.8241, 0.0725], ["O", 0.8955, 0.7919, 0.5085], ["O", 0.8854, 0.9973, 0.7939], ["O", 0.7104, 0.9441, 0.4551], ["O", 0.2504, 0.8597, 0.6776], ["Ti", 0.0943, 0.3739, 0.8058], ["O", 0.8782, 0.2196, 0.7001], ["Ti", 0.341, 0.3676, 0.1571], ["Ti", 0.2023, 0.1794, 0.6103], ["O", 0.6024, 0.6523, 0.1963], ["O", 0.2019, 0.2893, 0.7101], ["O", 0.1716, 0.7096, 0.4786], ["O", 0.4623, 0.9823, 0.7797], ["Ti", 0.5284, 0.3754, 0.7596], ["Ti", 0.2467, 0.7148, 0.6334], ["O", 0.7218, 0.7051, 0.391], ["O", 0.1251, 0.6439, 0.6967], ["O", 0.6661, 0.0975, 0.7118], ["Ti", 0.522, 0.9575, 0.174], ["O", 0.0803, 0.8597, 0.3422], ["O", 0.9915, 0.5672, 0.4755], ["O", 0.7294, 0.857, 0.6727], ["O", 0.6499, 0.9231, 0.9037], ["O", 0.1833, 0.6496, 0.9264], ["Ti", 0.8751, 0.5092, 0.0114], ["O", 0.3852, 0.6764, 0.3152], ["Ti", 0.7322, 0.9663, 0.7756], ["Ti", 0.9586, 0.0839, 0.6903], ["O", 0.2219, 0.4764, 0.5008], ["O", 0.5597, 0.767, 0.5409], ["O", 0.4965, 0.4993, 0.6574], ["Ti", 0.8118, 0.0125, 0.1579], ["O", 0.7715, 0.5573, 0.8937], ["O", 0.7704, 0.8474, 0.1707], ["Ti", 0.951, 0.2456, 0.0307], ["O", 0.0486, 0.3727, 0.3469], ["O", 0.1173, 0.0692, 0.6824], ["O", 0.8036, 0.4319, 0.6059], ["O", 0.9963, 0.5114, 0.8806], ["O", 0.448, 0.4733, 0.2024], ["Nb", 0.3296, 0.5538, 0.8956], ["Ti", 0.4573, 0.6257, 0.1728], ["Ti", 0.4998, 0.6508, 0.6642], ["O", 0.254, 0.309, 0.2713], ["O", 0.271, 0.1646, 0.4454], ["O", 0.8466, 0.0713, 0.2966], ["O", 0.0509, 0.2864, 0.1414], ["O", 0.4521, 0.0215, 0.0276], ["O", 0.2106, 0.0536, 0.111], ["O", 0.2227, 0.4387, 0.866], ["O", 0.2335, 0.4523, 0.0926], ["O", 0.3886, 0.6304, 0.0281], ["O", 0.3762, 0.6702, 0.54], ["Ti", 0.1824, 0.799, 0.965], ["Nb", 0.7445, 0.2871, 0.6359], ["Nb", 0.7829, 0.5491, 0.7355], ["Ti", 0.3055, 0.9841, 0.7603], ["O", 0.0904, 0.2506, 0.5097], ["O", 0.6677, 0.633, 0.674], ["O", 0.6509, 0.0321, 0.1602], ["O", 0.8012, 0.5931, 0.1197], ["O", 0.0308, 0.2611, 0.8921], ["O", 0.5176, 0.7423, 0.8139], ["Ti", 0.1022, 0.4391, 0.1905], ["Nb", 0.0018, 0.7277, 0.4157], ["O", 0.902, 0.6543, 0.7267], ["O", 0.861, 0.1187, 0.0543], ["Nb", 0.7586, 0.7037, 0.2306], ["O", 0.3446, 0.6378, 0.7522], ["Ti", 0.2609, 0.6028, 0.4023], ["O", 0.6834, 0.3821, 0.7777], ["O", 0.3699, 0.2552, 0.0505], ["O", 0.53, 0.8623, 0.3067], ["O", 0.4247, 0.0592, 0.2657], ["O", 0.0469, 0.8048, 0.8876]]}, "structure_after_r2scan": {"lattice_angstrom": [[11.999, -0.326, 0.168], [-0.326, 11.705, 0.0], [0.168, 0.0, 11.222]], "sites_fractional": [["Nb", 0.3946, 0.0566, 0.4295], ["Nb", 0.0735, 0.4355, 0.489], ["O", 0.5175, 0.0983, 0.5108], ["O", 0.932, 0.7103, 0.2853], ["O", 0.1705, 0.8258, 0.1266], ["O", 0.4348, 0.4521, 0.8871], ["O", 0.8499, 0.3449, 0.026], ["Ti", 0.4665, 0.7868, 0.4254], ["O", 0.3682, 0.8996, 0.4602], ["O", 0.0232, 0.4057, 0.6466], ["Nb", 0.487, 0.8599, 0.9166], ["O", 0.5656, 0.2832, 0.6245], ["O", 0.7507, 0.223, 0.4889], ["Ti", 0.731, 0.8074, 0.5252], ["Nb", 0.3344, 0.1019, 0.0172], ["Ti", 0.8011, 0.0803, 0.4545], ["O", 0.9008, 0.0692, 0.5677], ["O", 0.1864, 0.5603, 0.2724], ["O", 0.0175, 0.5184, 0.1065], ["O", 0.2574, 0.081, 0.8757], ["O", 0.3341, 0.088, 0.6387], ["Nb", 0.1057, 0.9495, 0.2153], ["Ti", 0.0297, 0.6485, 0.8199], ["O", 0.091, 0.1023, 0.29], ["Ti", 0.1526, 0.2292, 0.3444], ["O", 0.9775, 0.9461, 0.1417], ["O", 0.3132, 0.8664, 0.9077], ["Ti", 0.5063, 0.1335, 0.6845], ["O", 0.4595, 0.2254, 0.8045], ["O", 0.4994, 0.8208, 0.0814], ["O", 0.8931, 0.7872, 0.5159], ["O", 0.8686, 0.0198, 0.8109], ["O", 0.7169, 0.9443, 0.4625], ["O", 0.2437, 0.8515, 0.6818], ["Ti", 0.0841, 0.3689, 0.7884], ["O", 0.8459, 0.2372, 0.7136], ["Ti", 0.3535, 0.3766, 0.1423], ["Ti", 0.1963, 0.1732, 0.6074], ["O", 0.6149, 0.6593, 0.1729], ["O", 0.1972, 0.2877, 0.7053], ["O", 0.1797, 0.7105, 0.4704], ["O", 0.4565, 0.9799, 0.7751], ["Ti", 0.517, 0.3751, 0.7663], ["Ti", 0.2461, 0.7075, 0.6327], ["O", 0.7253, 0.7033, 0.3898], ["O", 0.1197, 0.6347, 0.692], ["O", 0.6526, 0.0983, 0.7126], ["Ti", 0.5338, 0.9594, 0.178], ["O", 0.0861, 0.8747, 0.3627], ["O", 0.0003, 0.5673, 0.4627], ["O", 0.7306, 0.8589, 0.6818], ["O", 0.6349, 0.9271, 0.9046], ["O", 0.1755, 0.642, 0.9339], ["Ti", 0.8781, 0.4959, 0.0221], ["O", 0.3971, 0.6829, 0.3087], ["Ti", 0.7226, 0.9762, 0.7787], ["Ti", 0.9472, 0.1172, 0.7172], ["O", 0.2221, 0.4842, 0.4946], ["O", 0.5672, 0.7587, 0.5434], ["O", 0.4888, 0.4964, 0.6584], ["Ti", 0.8233, 0.0024, 0.1628], ["O", 0.7758, 0.5537, 0.917], ["O", 0.7848, 0.8398, 0.1618], ["Ti", 0.9529, 0.2379, 0.0146], ["O", 0.0607, 0.3665, 0.3279], ["O", 0.0953, 0.0784, 0.681], ["O", 0.7943, 0.4479, 0.6114], ["O", 0.9871, 0.4986, 0.8744], ["O", 0.4535, 0.4885, 0.1858], ["Nb", 0.3141, 0.5469, 0.9031], ["Ti", 0.4684, 0.6436, 0.159], ["Ti", 0.4944, 0.6472, 0.6667], ["O", 0.2641, 0.3201, 0.2605], ["O", 0.2706, 0.1536, 0.4358], ["O", 0.8542, 0.07, 0.3029], ["O", 0.0667, 0.2892, 0.1043], ["O", 0.4608, 0.0185, 0.0283], ["O", 0.2345, 0.0465, 0.1301], ["O", 0.2016, 0.4413, 0.8528], ["O", 0.2497, 0.4542, 0.0687], ["O", 0.3845, 0.6435, 0.0216], ["O", 0.3778, 0.6716, 0.5386], ["Ti", 0.1787, 0.7902, 0.9698], ["Nb", 0.7318, 0.3007, 0.6357], ["Nb", 0.7725, 0.554, 0.7501], ["Ti", 0.3053, 0.9768, 0.7615], ["O", 0.1017, 0.2531, 0.5012], ["O", 0.6596, 0.6332, 0.6975], ["O", 0.6666, 0.0246, 0.161], ["O", 0.8119, 0.5644, 0.1508], ["O", 0.0117, 0.2357, 0.856], ["O", 0.5064, 0.7446, 0.8106], ["Ti", 0.1139, 0.4365, 0.1693], ["Nb", 0.0038, 0.7337, 0.4202], ["O", 0.8977, 0.6557, 0.7352], ["O", 0.8714, 0.1092, 0.0522], ["Nb", 0.763, 0.6966, 0.2287], ["O", 0.336, 0.6313, 0.7527], ["Ti", 0.2654, 0.6094, 0.3894], ["O", 0.6657, 0.3932, 0.7881], ["O", 0.3844, 0.25, 0.0532], ["O", 0.5443, 0.8629, 0.3096], ["O", 0.4402, 0.058, 0.2703], ["O", 0.0503, 0.7951, 0.8898]]}, "run_times": ["r²SCAN and HSE06 on the channel's crystal in our DFT code (4 atoms): 11 s on 16 vCPUs (Intel Xeon).", "melt, quench and vibrations of the glass with PET-MAD, 6 runs (104 atoms): 1,478 to 1,916 s each on 4 vCPUs (AMD EPYC).", "r²SCAN relaxation of the glass in our DFT code, 6 runs (104 atoms): 357 to 1,342 s each on 16 vCPUs (AMD EPYC, Intel Xeon).", "levels of the glass in our DFT code, once with HSE06 and twice with dielectric-dependent PBE0, 6 runs (104 atoms): 288 to 648 s each on 16 vCPUs (AMD EPYC).", "melt and quench of the insulator on the channel with PET-MAD, 10 runs (284 atoms): 858 to 3,397 s each on 16 vCPUs (AMD EPYC, Intel Xeon).", "r²SCAN relaxation of the stack in our DFT code, 10 runs (374 atoms): 404 to 1,042 s each on 16 vCPUs (AMD EPYC, Intel Xeon)."]}